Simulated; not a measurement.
{"formula": "Li2MgPd4Si", "space_group": "R-3m", "property": "relaxed structure and formation energy", "method": {"name": "r²SCAN", "program": "dft", "known_error": "On alloys and other crystals with few anions or none in our tests, it missed measured formation enthalpies by 0.05 eV per atom and volumes by 1.5% on average. Its competing phases and elements may have used any of our builds. Put on one zero, their energies agreed within 0.13 meV per atom in nine of ten, but about one magnetic run in fifty ended in another state."}, "notes": ["A learned potential took the relaxation's first steps, and DFT finished it. No distortion of lower symmetry was looked for, except any that an order of spins or orbitals brings, so the crystal may be unstable against one.", "The hull is built from a list of measured and predicted phases of these elements, in the same method. Most of those were relaxed by a learned potential and then loosely by DFT, which in a few left the potential's cell as it was.", "In our tests the cohesive energies of 22 transition metals missed by 0.4 eV per atom on average, and a compound carries its elements' errors in proportion.", "The states at the Fermi level are averaged over about 0.1 eV.", "A label such as Pd1 counts that element's sites, in the structure's order.", "Our list of phases has no other structure of this formula, so none was compared."], "structure": {"cell": {"a": 4.249, "c": 20.86}, "sites": [["Li", "6c", 0, 0, 0.2519], ["Mg", "3a", 0, 0, 0], ["Pd", "6c", 0, 0, 0.1307], ["Pd", "6c", 0, 0, 0.3825], ["Si", "3b", 0, 0, 0.5]], "relaxed_in": "r²SCAN", "before_relaxation": {"source": "a guess, made by putting other elements into another crystal's structure, and relaxing or resizing it with learned potentials", "space_group": "R-3m", "cell": {"a": 4.256, "c": 20.856}, "sites": [["Li", "6c", 0, 0, 0.252], ["Mg", "3a", 0, 0, 0], ["Pd", "6c", 0, 0, 0.1313], ["Pd", "6c", 0, 0, 0.3825], ["Si", "3b", 0, 0, 0.5]]}}, "values": {"formation_energy_eV_per_atom": -0.656, "energy_above_hull_meV_per_atom": 3, "cohesive_energy_eV_per_atom": 3.9, "band_gap_eV": 0.0, "states_at_fermi_level_per_eV_per_atom": 0.45, "unenhanced_sommerfeld_coefficient_mJ_per_K2_per_mol_of_atoms": 1.06, "density_g_per_cm3": 7.52, "volume_Å3_per_atom": 13.59, "magnetic_order": "none", "dimensions_of_bonding": 3, "is_polar": false, "nearest_neighbours_Å": {"Pd–Si": 2.45, "Li–Pd": 2.53, "Mg–Pd": 2.66}, "neighbours": {"Li": "8 Pd at 2.53 to 2.72 Å and 3 Mg at 2.98 Å", "Mg": "8 Pd (6 at 2.66 and 2 at 2.73 Å) and 6 Li at 2.98 Å", "Pd1": "4 Li (1 at 2.53 and 3 at 2.66 Å), 3 Si at 2.57 Å, 1 Mg at 2.73 Å and 6 Pd (3 at 2.88 and 3 at 2.98 Å)", "Pd2": "1 Si at 2.45 Å, 4 Li (3 at 2.54 and 1 at 2.72 Å), 3 Mg at 2.66 Å and 3 Pd at 2.98 Å", "Si": "8 Pd (2 at 2.45 and 6 at 2.57 Å) [cube]"}, "shortest_distances_of_other_pairs_Å": {"Li–Si": 3.03}, "lowest_mixture_of_other_formulas": [{"formula": "Li2Pd3Si", "space_group": "P-3m1", "share_of_atoms": 0.75, "formation_energy_eV_per_atom": -0.64, "structure_is_by_analogy": true}, {"formula": "MgPd", "space_group": "Pm-3m", "share_of_atoms": 0.25, "formation_energy_eV_per_atom": -0.717, "structure_is_from": "the Materials Project"}], "energy_above_that_mixture_meV_per_atom": 3}, "notes_on_the_results": {"notes": ["The formation energy is relative to bcc Li, hcp Mg, fcc Pd (ferromagnetic in r²SCAN, unlike the real metal; the moments lower that metal by about 10 meV per Pd atom) and diamond Si.", "The relaxed crystal is itself among the listed phases, one built by analogy with a form of Li₂MgPd₄Ge.", "No lower state came from starting with parallel spins."]}, "run_times": {"relaxation_and_ground_state": ["The learned potential PET-MAD, first guess at the structure, which DFT may not use (8 atoms): 12 s on 4 vCPUs (Intel Xeon).", "r²SCAN single point, 5 runs (8 atoms): from 3 s (256 k-points, light settings) to 7 s (864 k-points) on 4 vCPUs (AMD EPYC), summing to 23 s.", "r²SCAN relaxation (8 atoms, 392 k-points, 5 steps): 7 s on 4 vCPUs (AMD EPYC).", "r²SCAN relaxation (8 atoms, 864 k-points, 5 steps): 6 s on 16 vCPUs (AMD EPYC).", "r²SCAN single point with band energies (8 atoms, 500 k-points, bands at 213 k-points): 4 s on 16 vCPUs (AMD EPYC).", "Together these used 5.5 vCPU-minutes."]}}